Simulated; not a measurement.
{"formula": "La2Au4InAl3", "space_group": "P-4m2", "property": "Mössbauer parameters", "of": {"nucleus": "197Au"}, "method": {"name": "r²SCAN", "program": "dft", "known_error": "Those of linear gold(I) were 11 to 38% too small, and those of square-planar gold(III) up to 1.9 mm/s off, most of all where the measured one is near zero."}, "notes": ["Spin–orbit coupling is left out, which can move the gradients at and beside Au and In. In our tests it moved some heavy elements' by next to nothing, and Bi's in Bi₂Se₃ by over half.", "The line was fitted to shifts from −1.47 to +2.45 mm/s, so one outside that range may be further off."], "caution": "Some of these results are doubtful; see the notes after them.", "values": {"sites": {"Au1": {"isomer_shift_mm_per_s": null, "quadrupole_splitting_mm_per_s": -1.01, "Vzz_1e21_V_per_m2": -9.49, "asymmetry": 0, "Vzz_axis": "along c"}, "Au2": {"isomer_shift_mm_per_s": null, "quadrupole_splitting_mm_per_s": -0.99, "Vzz_1e21_V_per_m2": -9.3, "asymmetry": 0, "Vzz_axis": "along c"}, "Au3": {"isomer_shift_mm_per_s": null, "quadrupole_splitting_mm_per_s": 0.31, "Vzz_1e21_V_per_m2": 2.91, "asymmetry": 0.19, "Vzz_axis": "along c (towards a neighbouring Al)"}}}, "structure": {"cell": {"a": 4.501, "c": 10.677}, "sites": [["La", "2g", 0, 0.5, 0.244], ["Au", "1a", 0, 0, 0], ["Au", "1b", 0.5, 0.5, 0], ["Au", "2g", 0, 0.5, 0.6437], ["In", "1c", 0.5, 0.5, 0.5], ["Al", "1d", 0, 0, 0.5], ["Al", "2g", 0, 0.5, 0.8786]], "relaxed_in": "r²SCAN", "starting_structure": "a calculated one from the Alexandria database"}, "ground_state": {"method": "r²SCAN", "program": "dft", "energy_above_hull_meV_per_atom": 20, "magnetic_order": "none"}, "notes_on_the_results": {"notes": ["The parameters are for atoms at rest. Velocities are for the γ ray of 77.3 keV. The splitting has the sign of eQVzz, for the ground level's tabulated quadrupole moment Q of +547 mb (Stone, IAEA, INDC(NDS)-0833, 2021). A site's number counts its element's sites in the structure's order.", "At Au1 the isomer shift comes out as +4.35 mm/s.", "At Au2 the isomer shift comes out as +4.37 mm/s.", "At Au3 the isomer shift comes out as +4.82 mm/s.", "At Au3, a coarser mesh of k-points changes the quadrupole splitting by 0.06 mm/s.", "By Löwdin's projections in the DFT code, Au1's d orbitals hold 9.59 electrons, and dxy + dx²−y² − (dxz + dyz)/2 − dz² is +0.01, with z along the axis of Vzz; Au2's d orbitals hold 9.59 electrons, and dxy + dx²−y² − (dxz + dyz)/2 − dz² is +0.02, with z along the axis of Vzz; Au3's d orbitals hold 9.55 electrons, and dxy + dx²−y² − (dxz + dyz)/2 − dz² is 0.00, with z along the axis of Vzz. These counts move charge from anions to cations, so they compare only between sites with like neighbours, and to about 0.03 electron. A positive imbalance makes Vzz more positive, but uneven p orbitals, which aren't counted, often outweigh it.", "The isomer shift is against a source in Pt, from the density at the nucleus by a straight line that is fitted to the measured shifts of 12 sites. It misses those by nearly a fifth of their range, so the shift isn't given as a value."]}, "run_times": {"this_property": ["r²SCAN single point with electric field gradients (10 atoms, 1,960 k-points): 2.2 min on 4 vCPUs (Intel Xeon).", "r²SCAN single point with electric field gradients on a coarser k-mesh as a check (10 atoms, 800 k-points): 84 s on 4 vCPUs (Intel Xeon).", "r²SCAN single point (10 atoms, 384 k-points): 36 s on 4 vCPUs (AMD EPYC).", "Together these used 17 vCPU-minutes."]}}